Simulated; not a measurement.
{"formula": "GaV2O6", "space_group": "Cm", "property": "band gap", "method": {"name": "HSE06, without phonons or spin–orbit coupling", "program": "dft", "known_error": "In our tests on seven magnetic oxides of Ti or V, HSE06's gap was 0.9 to 2.2 eV wider than the measured one."}, "notes": ["The least direct gap is taken within one spin.", "HSE06's band edges were sought on its k-mesh, at points where the ground state's bands lie at or near their edges, and where its own levels pointed to a narrower gap. So a place that symmetry doesn't fix is usually taken from those bands, and is only rough.", "HSE06 can hold up moments and open a false gap in a compound that is really a metal, as many with one d electron or a mixed valence are.", "Coordinates of k are in the reciprocal axes of the conventional cell.", "The remaining notes are on the crystal's structure and ground state.", "r²SCAN+U can choose the wrong magnetic order, or give one to a crystal that really has none.", "A U can give moments to a compound with one d electron that really has none, as it does the metal SrVO₃, and VO₂, whose ions really pair."], "caution": "The crystal's structure or ground state is in some doubt; see the notes after the results.", "structure": {"cell": {"a": 9.727, "b": 3.32, "c": 6.966, "beta": 95.04}, "sites": [["Ga", "2a", 0, 0, 0], ["V", "2a", 0.2427, 0, 0.6736], ["V", "2a", 0.727, 0, 0.2939], ["O", "2a", 0.091, 0, 0.765], ["O", "2a", 0.1724, 0, 0.3825], ["O", "2a", 0.3676, 0, 0.8584], ["O", "2a", 0.5891, 0, 0.0893], ["O", "2a", 0.7854, 0, 0.5844], ["O", "2a", 0.8738, 0, 0.189]], "relaxed_in": "r²SCAN+U (U = 1 eV on V)", "starting_structure": "a calculated one from the Alexandria database"}, "values": {"band_gap_eV": 1.87, "gap_type": "indirect", "valence_top_at": "near k = (0, 0.52, 0.5)", "conduction_bottom_at": "zone-boundary point k = (0.5, 0.5, 0)", "least_direct_gap_eV": 1.93, "least_direct_gap_at": "zone-boundary point k = (0.5, 0.5, 0)", "sizes_of_the_largest_moments_within_atomic_spheres_μB": {"V": 0.7}}, "ground_state": {"method": "r²SCAN+U", "program": "dft", "energy_above_hull_meV_per_atom": 77, "band_gap_eV": 0.6, "magnetic_order": "ferromagnetic", "kind_of_order_is_decided_in_this_method": false}, "notes_on_the_results": {"notes": ["Both edges belong to the majority spin.", "The remaining notes are on the crystal's structure and ground state.", "The magnetic order is undecided, since the lowest states are too close to rank with confidence.", "The gap depends on the order: in r²SCAN+U and on the same k-points, another state, with opposed spins and no net moment, has a gap that is 0.08 eV wider."]}, "run_times": {"this_property": ["HSE06 single point with band energies (9 atoms, 60 k-points, bands at 5 k-points, spin-polarised): 97 s on 16 vCPUs (AMD EPYC)."]}}